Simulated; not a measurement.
{"formula": "Cu6TaVS8", "space_group": "P-4m2", "property": "electric field gradients and quadrupole couplings", "method": {"name": "r²SCAN", "program": "dft", "known_error": "In our tests on 74 crystals, 83 quadrupole couplings of various elements lay typically 10% from the measured ones, and within 25% four times in five, though small ones can be far off."}, "notes": ["The gradients are for atoms at rest. Vzz is the tensor's principal value of largest size. A coupling is the size of eQVzz/h, for the isotope's tabulated quadrupole moment Q (Stone, IAEA, INDC(NDS)-0833, 2021). A site's number counts its element's sites in the structure's order.", "Spin–orbit coupling is left out, which can move the gradients at and beside Ta. In our tests it moved some heavy elements' by next to nothing, and Bi's in Bi₂Se₃ by over half.", "The remaining notes are on the crystal's structure and ground state.", "r²SCAN puts Cu's and Ag's filled d levels too high, so such a compound's gap is typically 0.6 to 1.1 eV too narrow, and can close."], "structure": {"cell": {"a": 7.685, "c": 5.438}, "sites": [["Cu", "1a", 0, 0, 0], ["Cu", "1b", 0.5, 0.5, 0], ["Cu", "4i", 0.2461, 0.2461, 0.5], ["Ta", "1c", 0.5, 0.5, 0.5], ["V", "1d", 0, 0, 0.5], ["S", "4j", 0.2336, 0, 0.2647], ["S", "4k", 0.2546, 0.5, 0.2562]], "relaxed_in": "r²SCAN", "starting_structure": "a calculated one from the Materials Project"}, "values": {"sites": {"Cu1": {"Vzz_1e21_V_per_m2": -1.71, "asymmetry": 0.0, "Vzz_axis": "along c", "isotope": "63Cu", "quadrupole_coupling_size_MHz": 9.12, "highest_NQR_line_MHz": 4.56}, "Cu2": {"Vzz_1e21_V_per_m2": -1.37, "asymmetry": 0.0, "Vzz_axis": "along c", "isotope": "63Cu", "quadrupole_coupling_size_MHz": 7.29, "highest_NQR_line_MHz": 3.65}, "Cu3": {"Vzz_1e21_V_per_m2": -1.61, "asymmetry": 0.5, "Vzz_axis": "at right angles to c", "isotope": "63Cu", "quadrupole_coupling_size_MHz": 8.58, "highest_NQR_line_MHz": 4.46}, "Ta": {"Vzz_1e21_V_per_m2": -1.5, "asymmetry": 0.0, "isotope": "181Ta", "quadrupole_coupling_size_MHz": 115, "highest_NQR_line_MHz": 24.7}, "V": {"Vzz_1e21_V_per_m2": 0.37, "asymmetry": 0.0, "isotope": "51V", "quadrupole_coupling_size_MHz": 0.46, "highest_NQR_line_MHz": 0.098}, "S1": {"Vzz_1e21_V_per_m2": -2.26, "asymmetry": 0.01, "isotope": "33S", "quadrupole_coupling_size_MHz": 3.79, "highest_NQR_line_MHz": 1.9}, "S2": {"Vzz_1e21_V_per_m2": -4.38, "asymmetry": 0.01, "isotope": "33S", "quadrupole_coupling_size_MHz": 7.35, "highest_NQR_line_MHz": 3.68}}}, "ground_state": {"method": "r²SCAN", "program": "dft", "energy_above_hull_meV_per_atom": 0, "magnetic_order": "none"}, "notes_on_the_results": {"notes": ["By Löwdin's projections, Cu1's d orbitals hold 9.71 electrons, and dxy + dx²−y² − (dxz + dyz)/2 − dz² is +0.03, with z along the axis of Vzz; Cu2's d orbitals hold 9.73 electrons, and dxy + dx²−y² − (dxz + dyz)/2 − dz² is +0.04, with z along the axis of Vzz; Cu3's d orbitals hold 9.72 electrons, and dxy + dx²−y² − (dxz + dyz)/2 − dz² is +0.03, with z along the axis of Vzz. These counts move charge from anions to cations, so they compare only between sites with like neighbours, and to about 0.03 electron. A positive imbalance makes Vzz more positive, but uneven p orbitals, which aren't counted, often outweigh it."]}, "run_times": {"this_property": ["r²SCAN single point with electric field gradients (16 atoms, 175 k-points): 30 s on 4 vCPUs (AMD EPYC).", "r²SCAN single point (16 atoms, 175 k-points): 55 s on 4 vCPUs (AMD EPYC).", "Together these used 5.7 vCPU-minutes."]}}